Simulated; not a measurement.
{"formula": "Mo3Te4", "space_group": "R-3", "property": "pair of antisites", "of": {"defect": "Mo and Te on each other's sites", "ends_as": "another defect, in which an exchanged atom lies far from the site that it was given", "charge": 0}, "method": {"name": "r²SCAN supercell, relaxed in a fixed cell", "program": "dft", "known_error": "It wasn't checked against measurement; in seven tests a larger cell changed it by up to 0.34 eV, and may change it by more where the two atoms aren't neighbours or leave their sites."}, "notes": ["Two nearby atoms of unlike elements, from among Mo and Te, were exchanged in a supercell of 56 atoms that repeats every 11.9 Å, and all atoms were relaxed in the fixed cell.", "An element's sites are numbered in the order in which the structure lists them.", "The values leave out spin–orbit coupling."], "caution": "The crystal's structure or ground state is in some doubt; see the notes after the results.", "values": {"energy_to_exchange_two_nearby_atoms_eV": 4.86}, "structure": {"cell": {"a": 10.367, "c": 11.922}, "sites": [["Mo", "18f", 0.0132, 0.155, 0.4049], ["Te", "6c", 0, 0, 0.2149], ["Te", "18f", 0.0091, 0.371, 0.2536]], "relaxed_in": "r²SCAN", "starting_structure": "a measured one from the Crystallography Open Database"}, "ground_state": {"method": "r²SCAN", "program": "dft", "energy_above_hull_meV_per_atom": 0, "magnetic_order": "none"}, "notes_on_the_results": {"notes": ["The cheapest pair that stays exchanged is Mo–Te2 (2.74 Å), whose exchange takes 4.86 eV.", "The exchanged Mo ends 1.5 Å from the site that it was given, so the energy is that of what the swap turns into, and not of a plain pair of antisites. The distances that shorten by 0.4 Å or more, to under 3.6 Å, are 1 Mo–Te from 4.00 to 2.76 Å, 1 Mo–Te from 4.02 to 2.89 Å, 1 Mo–Te from 3.87 to 3.16 Å and 2 Mo–Mo from 3.86 to 3.44 Å. Besides, 1 Te and 1 Mo move by 0.7 to 1.5 Å.", "A learned potential (PET-OMat) finds that Mo–Te2 (2.74 Å) goes back, so DFT started that pair from the undistorted crystal. Also relaxed: Mo–Te1 (2.74 Å), 0.25 eV higher; Mo–Te2 (2.79 Å), 0.52 eV higher; Mo–Te2 (2.89 Å), 0.79 eV higher; Mo–Te1 (5.09 Å), 1.42 eV higher; Mo–Te1 (4.68 Å), 1.53 eV higher. Part of that comparison is only on the relaxation's coarser k-points. Mo–Te1 (4.79 Å) doesn't count, since on relaxing one of the two atoms goes back to its own site, or to another site of its element, or a like atom takes the site that it left.", "The remaining notes are on the crystal's structure and ground state.", "Its volume ends 6% larger than in the measured structure from which it began, which is beyond the usual error."]}, "run_times": {"this_property": ["The learned potential PET-OMat, relaxations of a supercell with an antisite pair, 2 runs (56 atoms): 47 s (4 defect positions) and 62 s (3 defect positions) on 16 vCPUs.", "r²SCAN relaxation in a fixed cell, 8 runs (56 atoms, 3×3×3 k-mesh): from 2.5 min (5 steps) to 15 min (17 steps) on 16 vCPUs, summing to 50 min.", "r²SCAN relaxation in a fixed cell, 2 runs (56 atoms, 3×3×3 k-mesh): 8 s (8 steps) and 47 s (spin-polarised, 22 steps) on one H100 GPU.", "r²SCAN single point, 7 runs (56 atoms): from 8 s to 15 s (both of those: 3×3×3 k-mesh, spin-polarised) on one H100 GPU, summing to 76 s.", "r²SCAN single point, 9 runs (56 atoms): from 2.7 min to 5.4 min (both of those: 3×3×3 k-mesh, spin-polarised) on 16 vCPUs, summing to 36 min.", "r²SCAN single point, 2 runs (14 atoms): 12 s (108 k-points) and 65 s (500 k-points) on 4 vCPUs.", "Together these used 23 vCPU-hours and 2.2 min of an H100.", "Its runs, timed or not, include those on the perfect crystal."]}}